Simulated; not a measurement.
{"formula": "YMg2Au4In", "space_group": "R-3m", "property": "Mössbauer parameters", "of": {"nucleus": "197Au"}, "method": {"name": "r²SCAN", "program": "dft", "known_error": "Those of linear gold(I) were 11 to 38% too small, and those of square-planar gold(III) up to 1.9 mm/s off, most of all where the measured one is near zero."}, "notes": ["Spin–orbit coupling is left out, which can move the gradients at and beside Au and In. In our tests it moved some heavy elements' by next to nothing, and Bi's in Bi₂Se₃ by over half.", "The line was fitted to shifts from −1.47 to +2.45 mm/s, so one outside that range may be further off."], "caution": "Some of these results are doubtful; see the notes after them.", "values": {"sites": {"Au1": {"isomer_shift_mm_per_s": null, "quadrupole_splitting_mm_per_s": 0.38, "Vzz_1e21_V_per_m2": 3.57, "asymmetry": 0, "Vzz_axis": "along c (towards a neighbouring Y)"}, "Au2": {"isomer_shift_mm_per_s": null, "quadrupole_splitting_mm_per_s": -0.2, "Vzz_1e21_V_per_m2": -1.91, "asymmetry": 0, "Vzz_axis": "along c (towards a neighbouring In)"}}}, "structure": {"cell": {"a": 4.625, "c": 25.974}, "sites": [["Y", "3a", 0, 0, 0], ["Mg", "6c", 0, 0, 0.2442], ["Au", "6c", 0, 0, 0.1192], ["Au", "6c", 0, 0, 0.3885], ["In", "3b", 0, 0, 0.5]], "relaxed_in": "r²SCAN", "starting_structure": "a calculated one from the Alexandria database"}, "ground_state": {"method": "r²SCAN", "program": "dft", "energy_above_hull_meV_per_atom": 85, "magnetic_order": "none"}, "notes_on_the_results": {"notes": ["The parameters are for atoms at rest. Velocities are for the γ ray of 77.3 keV. The splitting has the sign of eQVzz, for the ground level's tabulated quadrupole moment Q of +547 mb (Stone, IAEA, INDC(NDS)-0833, 2021). A site's number counts its element's sites in the structure's order.", "At Au1 the isomer shift comes out as +4.08 mm/s.", "At Au1, a coarser mesh of k-points changes the quadrupole splitting by 0.02 mm/s.", "At Au2 the isomer shift comes out as +5.92 mm/s.", "At Au2, a coarser mesh of k-points changes the quadrupole splitting by 0.03 mm/s.", "By Löwdin's projections in the DFT code, Au1's d orbitals hold 9.74 electrons, and dxy + dx²−y² − (dxz + dyz)/2 − dz² is 0.00, with z along the axis of Vzz; Au2's d orbitals hold 9.71 electrons, and dxy + dx²−y² − (dxz + dyz)/2 − dz² is +0.02, with z along the axis of Vzz. These counts move charge from anions to cations, so they compare only between sites with like neighbours, and to about 0.03 electron. A positive imbalance makes Vzz more positive, but uneven p orbitals, which aren't counted, often outweigh it.", "The isomer shift is against a source in Pt, from the density at the nucleus by a straight line that is fitted to the measured shifts of 12 sites. It misses those by nearly a fifth of their range, so the shift isn't given as a value."]}, "run_times": {"this_property": ["r²SCAN single point with electric field gradients (8 atoms, 2,916 k-points): 54 s on 4 vCPUs (Intel Xeon).", "r²SCAN single point with electric field gradients on a coarser k-mesh as a check (8 atoms, 1,372 k-points): 61 s on 4 vCPUs (Intel Xeon).", "r²SCAN single point (8 atoms, 578 k-points): 23 s on 4 vCPUs (AMD EPYC).", "Together these used 9.2 vCPU-minutes."]}}